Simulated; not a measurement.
{"formula": "PbBrF", "space_group": "P4/nmm", "property": "the elastic constants, and the bulk, shear and Young's moduli", "method": {"name": "small strains, starting from the crystal as relaxed in OFR2", "program": "VASP 6.6.1", "run_in": "OFR2", "as_run": ["VASP strained the relaxed crystal, in OFR2."], "in_general": "The cell is strained slightly along each independent direction, its atoms are relaxed, and the elastic constants are read from the stresses, in the ground state's own method and magnetic order. The moduli are Hill's means for a dense polycrystal at 0 K. They say how a perfect crystal gives at first, and nothing of when it yields or breaks. Our DFT code, VASP or ABINIT gives the forces and stresses, and our own scripts fit the constants to them. Outside our DFT code they also relax the atoms, and they correct VASP's stress for its cutoff."}, "notes": ["VASP strained the relaxed crystal, in OFR2."], "caution": "Some of these results are doubtful; see the notes after them.", "values": {"bulk_modulus_in_GPa": null, "shear_modulus_in_GPa": null, "Young's_modulus_in_GPa": null}, "structure": {"origin_choice": 2, "cell": {"a": 4.146, "c": 7.569}, "sites": [["Pb", "2c", 0.25, 0.25, 0.1926], ["Br", "2c", 0.25, 0.25, 0.6496], ["F", "2a", 0.75, 0.25, 0]], "relaxed_in": "OFR2", "starting_structure": "a measured one from the Crystallography Open Database"}, "notes_on_the_results": {"notes": ["Stiffness: no reliable result. Two cells with opposite strains lie on average 0.04 meV per atom lower than they would if their stress were linear in the strain, so the stresses give no reliable elastic constants. That happens where the atoms are about to shift off their places, and any strain of that kind tips them.", "A linear fit to the stresses all the same gives, in GPa, C₁₁ = 80.7, C₁₂ = 43.9, C₁₃ = 38.1, C₃₃ = 42.9, C₄₄ = 21.3, C₆₆ = 31.1 (atoms relaxed under strains of about 1%, x along a and y in the plane of a and b). Hill's mean of those gives a bulk modulus of 45.8 GPa and a shear modulus of 18.5 GPa. These numbers may be far off, and don't count as results."]}, "run_times": {"this_calculation": ["The learned potential PET-OMat, finite-difference Hessian to precondition DFT's relaxation, 5 runs (6 atoms): 12 to 13 s each on 4 vCPUs (AMD EPYC), summing to 62 s.", "VASP, OFR2 relaxation in a fixed cell for the elastic constants, 5 runs (6 atoms, 150 k-points): from 88 s (2 steps) to 2.5 min (4 steps) on 16 vCPUs (AMD EPYC), summing to 9.5 min.", "Together these used 2.6 vCPU-hours."]}}